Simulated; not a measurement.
{"formula": "V3PN", "space_group": "Cmcm", "property": "shifts of the vibrations at Γ with pressure", "method": {"name": "harmonic modes at Γ, from force constants by perturbation theory in r²SCAN, in cells with 2% less and more volume, with the shape and atoms relaxed", "program": "The DFT code, with our own scripts for the modes and their slopes", "known_error": "In our only test on a metal, Sb, the slope was nearly twice the measured one, while in 14 insulators without moments, half of 62 measured slopes, all under 10 cm⁻¹ per GPa, were met within 0.4."}, "notes": ["A Grüneisen parameter is −d ln ν/d ln V, and a slope is that times the frequency over the bulk modulus, both at zero pressure and 0 K.", "In our tests, two codes' Grüneisen parameters differed by up to 0.15 for lines above 170 cm⁻¹, and mostly by up to 0.4 for those from 90 to 150, and none under 90 was compared. For a line near 90 cm⁻¹ that pressure softens fast, they were −5.9 and −4.4.", "In our tests on 20 non-magnetic metals in r²SCAN, 1.5 times the k-points along each axis changed the highest line's Grüneisen parameter by 3% or less in 18, and by 10 and 14% in the other two.", "The k-points can move a metal's low modes far: in our tests a denser mesh raised one by half in one metal, and made a large imaginary one real in another."], "caution": "Some of these results are doubtful; see the notes after them.", "structure": {"cell": {"a": 3.1, "b": 9.652, "c": 7.338}, "sites": [["V", "4c", 0, 0.0661, 0.25], ["V", "8f", 0, 0.3654, 0.0508], ["P", "4c", 0, 0.748, 0.25], ["N", "4a", 0, 0, 0]], "relaxed_in": "r²SCAN", "starting_structure": "a calculated one from the Materials Project"}, "values": {"highest_mode_slope_cm-1_per_GPa": 3.4, "highest_mode_gruneisen_parameter": 1.23, "least_gruneisen_parameter_of_modes_from_50_cm-1": 0.98, "modes": [{"frequency_cm-1": 139, "symmetry": "B1u", "allowed_in": "infrared", "gruneisen_parameter": 2.7, "slope_cm-1_per_GPa": 1.5, "kinetic_energy_and_motion": "V 86%"}, {"frequency_cm-1": 161, "symmetry": "B2u", "allowed_in": "infrared", "gruneisen_parameter": 3.6, "slope_cm-1_per_GPa": 2.4, "kinetic_energy_and_motion": "V 94%"}, {"frequency_cm-1": 187, "symmetry": "Ag", "allowed_in": "Raman", "gruneisen_parameter": 2.27, "slope_cm-1_per_GPa": 1.7, "kinetic_energy_and_motion": "V 83%, P 17%"}, {"frequency_cm-1": 203, "symmetry": "Au", "allowed_in": "neither Raman nor infrared", "gruneisen_parameter": 1.47, "slope_cm-1_per_GPa": 1.2, "kinetic_energy_and_motion": "V 89%"}, {"frequency_cm-1": 210, "symmetry": "B1g", "allowed_in": "Raman", "gruneisen_parameter": 2.42, "slope_cm-1_per_GPa": 2.1, "kinetic_energy_and_motion": "V 96%"}, {"frequency_cm-1": 215, "symmetry": "B1u", "allowed_in": "infrared", "gruneisen_parameter": 0.98, "slope_cm-1_per_GPa": 0.9, "kinetic_energy_and_motion": "V 84%"}, {"frequency_cm-1": 217, "symmetry": "B3g", "allowed_in": "Raman", "gruneisen_parameter": 2.62, "slope_cm-1_per_GPa": 2.3, "kinetic_energy_and_motion": "V 87%"}, {"frequency_cm-1": 238, "symmetry": "B1g", "allowed_in": "Raman", "gruneisen_parameter": 1.49, "slope_cm-1_per_GPa": 1.4, "kinetic_energy_and_motion": "V 81%, P 19%"}, {"frequency_cm-1": 239, "symmetry": "B3g", "allowed_in": "Raman", "gruneisen_parameter": 2.79, "slope_cm-1_per_GPa": 2.7, "kinetic_energy_and_motion": "V 90%"}, {"frequency_cm-1": 250, "symmetry": "B2g", "allowed_in": "Raman", "gruneisen_parameter": 2.17, "slope_cm-1_per_GPa": 2.2, "kinetic_energy_and_motion": "V 100%"}, {"frequency_cm-1": 257, "symmetry": "B2u", "allowed_in": "infrared", "gruneisen_parameter": 1.9, "slope_cm-1_per_GPa": 2.0, "kinetic_energy_and_motion": "V 98%"}, {"frequency_cm-1": 259, "symmetry": "Ag", "allowed_in": "Raman", "gruneisen_parameter": 1.63, "slope_cm-1_per_GPa": 1.7, "kinetic_energy_and_motion": "V 86%"}, {"frequency_cm-1": 270, "symmetry": "B3u", "allowed_in": "infrared", "gruneisen_parameter": 1.76, "slope_cm-1_per_GPa": 1.9, "kinetic_energy_and_motion": "V 99%"}, {"frequency_cm-1": 283, "symmetry": "Ag", "allowed_in": "Raman", "gruneisen_parameter": 2.35, "slope_cm-1_per_GPa": 2.7, "kinetic_energy_and_motion": "V 100%"}, {"frequency_cm-1": 366, "symmetry": "B3g", "allowed_in": "Raman", "gruneisen_parameter": 1.52, "slope_cm-1_per_GPa": 2.3, "kinetic_energy_and_motion": "V 87%"}, {"frequency_cm-1": 384, "symmetry": "B1g", "allowed_in": "Raman", "gruneisen_parameter": 2.32, "slope_cm-1_per_GPa": 3.6, "kinetic_energy_and_motion": "P 76%, V 24%"}, {"frequency_cm-1": 387, "symmetry": "B2u", "allowed_in": "infrared", "gruneisen_parameter": 1.74, "slope_cm-1_per_GPa": 2.8, "kinetic_energy_and_motion": "P 77%, V 20%"}, {"frequency_cm-1": 394, "symmetry": "B3g", "allowed_in": "Raman", "gruneisen_parameter": 1.99, "slope_cm-1_per_GPa": 3.2, "kinetic_energy_and_motion": "P 64%, V 36%"}, {"frequency_cm-1": 395, "symmetry": "Ag", "allowed_in": "Raman", "gruneisen_parameter": 1.9, "slope_cm-1_per_GPa": 3.1, "kinetic_energy_and_motion": "P 69%, V 31%"}, {"frequency_cm-1": 398, "symmetry": "B1u", "allowed_in": "infrared", "gruneisen_parameter": 1.99, "slope_cm-1_per_GPa": 3.2, "kinetic_energy_and_motion": "P 69%, V 26%"}, {"frequency_cm-1": 405, "symmetry": "B3u", "allowed_in": "infrared", "gruneisen_parameter": 1.95, "slope_cm-1_per_GPa": 3.2, "kinetic_energy_and_motion": "P 83%"}, {"frequency_cm-1": 493, "symmetry": "B3u", "allowed_in": "infrared", "gruneisen_parameter": 1.81, "slope_cm-1_per_GPa": 3.7, "kinetic_energy_and_motion": "N 89%; stretches V–N"}, {"frequency_cm-1": 510, "symmetry": "Au", "allowed_in": "neither Raman nor infrared", "gruneisen_parameter": 1.79, "slope_cm-1_per_GPa": 3.7, "kinetic_energy_and_motion": "N 89%; stretches V–N"}, {"frequency_cm-1": 554, "symmetry": "B2u", "allowed_in": "infrared", "gruneisen_parameter": 1.61, "slope_cm-1_per_GPa": 3.7, "kinetic_energy_and_motion": "N 89%; stretches V–N"}, {"frequency_cm-1": 559, "symmetry": "B1u", "allowed_in": "infrared", "gruneisen_parameter": 1.57, "slope_cm-1_per_GPa": 3.6, "kinetic_energy_and_motion": "N 86%; stretches V–N"}, {"frequency_cm-1": 658, "symmetry": "B1u", "allowed_in": "infrared", "gruneisen_parameter": 1.4, "slope_cm-1_per_GPa": 3.8, "kinetic_energy_and_motion": "N 81%, V 19%; stretches V–N"}, {"frequency_cm-1": 667, "symmetry": "B2u", "allowed_in": "infrared", "gruneisen_parameter": 1.23, "slope_cm-1_per_GPa": 3.4, "kinetic_energy_and_motion": "N 96%; stretches V–N"}], "bulk_modulus_GPa": 244, "percent_change_of_axes_for_1_percent_of_volume": {"a": 0.32, "b": 0.47, "c": 0.21}}, "ground_state": {"method": "r²SCAN", "program": "dft", "energy_above_hull_meV_per_atom": 17, "magnetic_order": "none"}, "notes_on_the_results": {"notes": ["If it's really a metal, free electrons largely hide the infrared lines.", "A separate calculation of its harmonic spectrum, by frozen waves, found no imaginary mode at its own wavevectors."]}, "run_times": {"this_property": ["r²SCAN relaxation in a fixed cell, 8 runs (10 atoms, 800 k-points): from 10 s (3 steps) to 38 s (4 steps) on 16 vCPUs, summing to 2.5 min.", "r²SCAN DFPT Γ-point phonons with their ground state, 3 runs (10 atoms, 800 k-points): 13 to 14 min each on 16 vCPUs (AMD EPYC), summing to 42 min.", "Together these used 12 vCPU-hours."]}}